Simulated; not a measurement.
{"formula": "TiNiPt6", "space_group": "P4/mmm", "property": "magnetic moments under pressure", "method": {"name": "r²SCAN, from cells of slightly less and more volume with the shape and atoms relaxed, at 0 K", "program": "dft", "known_error": "In our tests of r²SCAN on three strongly magnetic metals, the net moment's fall with pressure was within 12% of the measured one in two of them, but three times too small in YFe₂, and in 29 crystals whose d ln m/d ln V was 1 or more, another meta-GGA found no magnetic order in half, and typically differed by a factor of two in the rest."}, "notes": ["The values leave out spin–orbit coupling.", "The remaining notes are on the crystal's structure and ground state.", "A non-collinear magnetic order, of which none was calculated, may be lower.", "r²SCAN can give a metal moments that are too large, or that the real one lacks, and can choose the wrong order."], "caution": "Some of these results are doubtful; see the notes after them.", "values": {"log_moment_slope_with_log_volume": 1.85, "hydrostatic_bulk_modulus_GPa": 247}, "structure": {"cell": {"a": 5.499, "c": 3.886}, "sites": [["Ti", "1a", 0, 0, 0], ["Ni", "1c", 0.5, 0.5, 0], ["Pt", "2f", 0, 0.5, 0], ["Pt", "4k", 0.249, 0.249, 0.5]], "relaxed_in": "r²SCAN", "starting_structure": "a calculated one from the Alexandria database"}, "ground_state": {"method": "r²SCAN", "program": "dft", "energy_above_hull_meV_per_atom": 0, "magnetic_order": "antiferromagnetic"}, "notes_on_the_results": {"notes": ["With 2% less and more volume (steps of 0.02 in ln V), and the shape and atoms relaxed, in the same magnetic order, the pressure changes by +5.22 and −4.65 GPa, which is a bulk modulus of 247 GPa. Each 1% of volume changes a by 0.34% and c by 0.32%.", "The integral of the spin density's size, which is 0.17 μB per atom, changes by −3.38% when squeezed and by +4.03% when stretched, so d ln m/d ln V is 1.85.", "Its elastic constants didn't settle whether the structure is mechanically stable, and these results are for it with its symmetry kept."]}, "run_times": {"this_property": ["r²SCAN relaxation in a fixed cell, 5 runs (16 atoms, 400 k-points, spin-polarised): from 46 s (2 steps) to 58 s (3 steps) on 16 vCPUs (AMD EPYC), summing to 4.3 min."]}}